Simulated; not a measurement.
{"formula": "Cu3Ag", "space_group": "Cmmm", "property": "Bader charges", "method": {"name": "r²SCAN, with Bader's analysis of the density", "program": "our DFT code", "known_error": "In our tests on over 100 crystals, our DFT code's and VASP's mean charges of an element differed by 0.01 e in the median, and by about 0.3 e at most, in perchlorates, where our DFT code's match a calculation with all the electrons."}, "notes": ["A Bader charge is not an oxidation state: in a salt it's usually smaller, and in an alloy it also counts how the atoms share the space.", "Our own script averages the atoms' charges, and gives any maximum of the density on a bond between two like atoms of a non-metal or metalloid to those atoms.", "Electrons between the atoms, as in an electride, count as an atom's unless the density has a maximum there."], "caution": "The crystal's structure or ground state is in some doubt; see the notes after the results.", "structure": {"cell": {"a": 5.303, "b": 10.542, "c": 3.705}, "sites": [["Cu", "4e", 0.25, 0.25, 0], ["Cu", "4g", 0.2336, 0, 0], ["Cu", "4j", 0, 0.1198, 0.5], ["Ag", "4j", 0, 0.3709, 0.5]], "relaxed_in": "r²SCAN", "starting_structure": "a calculated one from the Open Quantum Materials Database"}, "values": {"mean_charges_e": {"Cu": 0.05, "Ag": -0.16}, "mean_basin_volumes_Å3": {"Cu": 12.0, "Ag": 15.7}}, "ground_state": {"method": "r²SCAN", "program": "our DFT code", "energy_above_hull_meV_per_atom": 95, "magnetic_order": "none"}, "notes_on_the_results": {"notes": ["The remaining notes are on the crystal's structure and ground state.", "Another structure of this formula, one from OQMD in space group P4/nmm, lies 38 meV per atom below the crystal."]}, "run_times": {"this_property": ["Our DFT code, r²SCAN single point with Bader charges (8 atoms, 880 k-points): 39 s on 4 vCPUs (AMD EPYC)."]}}